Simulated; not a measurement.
{"formula": "C12H24B2F8Na5NdO21", "space_group": "R32", "property": "refractive index and optical absorption", "method": {"name": "r²SCAN+rVV10 by independent particles, moved to HSE06's gap, without excitons, local fields, phonons or spin–orbit coupling", "program": "our DFT code", "known_error": "We have no test with 4f electrons held in the core, and in our tests on 54 other crystals with direct gaps over 1.2 eV, it missed the refractive index measured below the gap by 3% on average."}, "notes": ["The 4f electrons of Nd are held in the core, so every transition from or to them is missing, and the real crystal can absorb light below these onsets.", "The onsets share the error of HSE06's gap. In our tests on 19 crystals other than halides to which it gave over 6 eV, HSE06 missed the measured gap, mostly an edge of absorption, by 0.65 eV on average, and was usually too narrow.", "Coordinates of k are in the reciprocal axes of the conventional cell.", "The remaining notes are on the crystal's structure and ground state.", "Nd is calculated as trivalent, with its 4f electrons held in the core, so their moment and levels are left out. Its PAW file is pslibrary's, regenerated with an added f projector that was set by agreement with VASP.", "The gap in r²SCAN+rVV10 is usually too narrow, but the 4f levels that are left out, above all Pr's and Tb's, can really lie inside a wide gap, and make the real one narrower still."], "caution": "The crystal's structure or ground state is in some doubt; see the notes after the results.", "values": {"refractive_index_at_long_wavelengths": 1.5, "electronic_permittivity": 2.25, "refractive_index_at_589_nm": 1.51, "birefringence_at_long_wavelengths": 0.005, "birefringence_at_589_nm": 0.005, "abbe_number": 69, "onset_of_direct_absorption_at_1_per_μm_eV": 7.2, "onset_above_band_gap_eV": 0.22, "onset_of_direct_absorption_at_10_per_μm_eV": 7.42, "direct_absorption_at_589_nm_per_μm": 0, "efficiency_of_an_ideal_solar_cell_0.5_μm_thick_by_direct_absorption_percent": 0.0}, "structure": {"cell": {"a": 9.41, "c": 28.049}, "sites": [["Na", "6c", 0, 0, 0.3094], ["Na", "9d", 0.3076, 0, 0], ["Nd", "3b", 0, 0, 0.5], ["H", "18f", 0.0137, 0.5869, 0.4462], ["H", "18f", 0.0098, 0.8501, 0.1806], ["H", "18f", -0.0468, 0.6898, 0.3689], ["H", "18f", 0.0941, 0.2096, 0.606], ["B", "6c", 0, 0, 0.0656], ["C", "18f", -0.0083, 0.4825, 0.0999], ["C", "18f", 0.0305, 0.7603, 0.1997], ["O", "9e", 0.7318, 0, 0.5], ["O", "18f", 0.0298, 0.2043, 0.4421], ["O", "18f", 0.0736, 0.8484, 0.6368], ["O", "18f", 0.0737, 0.2352, 0.2676], ["F", "6c", 0, 0, 0.1152], ["F", "18f", 0.0743, 0.9118, 0.9514]], "relaxed_in": "r²SCAN+rVV10", "starting_structure": "a measured one from the Crystallography Open Database"}, "ground_state": {"method": "r²SCAN+rVV10", "program": "our DFT code", "energy_above_hull_meV_per_atom": 119, "magnetic_order_without_4f_moments": "none"}, "notes_on_the_results": {"notes": ["Every transition is moved up by 1.35 eV, which makes the least direct gap 6.98 eV, as in HSE06. That is also its band gap.", "The transition across r²SCAN+rVV10's least direct gap, at a point near k = (0.36, 0.27, 0.42), is forbidden or nearly so: its Kane energy 2|p|²/m is under 0.01 eV. The first transition at that point whose mean Kane energy is 1 eV or more lies 1.00 eV higher.", "The polarisations' onsets lie close together: their spread, from where one reaches 1 per μm to where all do, is 0.07 eV.", "Up to 14 eV, the mean ε₂, smoothed by 0.1 eV, has peaks of 2.0 at 8.4 eV and 1.8 at 10.7 eV.", "The remaining notes are on the crystal's structure and ground state.", "Its volume ends 7% smaller than in the measured structure from which it began."]}, "run_times": {"this_property": ["Our DFT code, HSE06 single point with band energies (73 atoms, 2×2×2 k-mesh, bands at 3 k-points): 6.1 min on 16 vCPUs (AMD EPYC).", "Our DFT code, r²SCAN+rVV10 single point with independent-particle optics (73 atoms, 25 k-points, 348 bands, k·p interpolation between the k-points): 71 s on 16 vCPUs (AMD EPYC).", "Our DFT code, r²SCAN+rVV10 single point with independent-particle optics (73 atoms, 25 k-points, 1 k-point for the optics, 132 empty bands): 55 s on 16 vCPUs (AMD EPYC).", "Together these used 2.2 vCPU-hours."]}}